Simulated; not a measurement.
{"formula": "Na3YU2Te6", "space_group": "C2/m", "property": "refractive index and optical absorption", "method": {"name": "r²SCAN+rVV10 by independent particles, moved to HSE06's gap, without excitons, local fields, phonons or spin–orbit coupling", "program": "dft", "known_error": "In our test on PbTe, whose gap spin–orbit coupling nearly closes, this method falsely made it a solar cell of 28% efficiency."}, "notes": ["Spin–orbit coupling, which is left out, splits a partly filled f shell, and may change the gap and this spectrum markedly.", "The onsets share the error of HSE06's gap. We have no test on such magnets, and in our tests on four magnetic dioxides of actinides HSE06 missed the measured gap by 0.3 eV on average.", "The remaining notes are on the crystal's structure and ground state.", "A partly filled 5f shell has several states in r²SCAN, and a calculation can end in one that is up to 0.1 eV per atom above the lowest, with another gap and another ranking of the magnetic orders.", "The ground state's moments on uranium are the spins alone, without the orbital moments that spin–orbit coupling brings. The real moments on uranium, and their order, may be quite different, or they may vanish.", "The ground state's band edges weren't searched for again with spin–orbit coupling, so its gap with that may be too wide. The ground state's two gaps alone don't show whether spin–orbit coupling has inverted the bands.", "With spin–orbit coupling a gap in r²SCAN+rVV10 is usually too narrow, unless the bands are inverted, so it needn't be nearer the real one than the gap without.", "r²SCAN+rVV10 can choose the wrong magnetic order, or give one to a crystal that really has none."], "caution": "Some of these results are doubtful; see the notes after them.", "values": {"refractive_index_at_long_wavelengths": 2.75, "electronic_permittivity": 7.57, "refractive_index_at_589_nm": 2.58, "refractive_index_at_589_nm_by_polarisation": {"at 28° from b": 2.55, "at 39° from a": 2.61, "at 49° from c": 2.59}, "birefringence_at_long_wavelengths": 0.453, "birefringence_at_589_nm": 0.057, "abbe_number": null, "onset_of_direct_absorption_at_1_per_μm_eV": 1.26, "onset_above_band_gap_eV": 0.03, "onset_of_direct_absorption_at_10_per_μm_eV": 1.5, "direct_absorption_at_589_nm_per_μm": 12, "efficiency_of_an_ideal_solar_cell_0.5_μm_thick_by_direct_absorption_percent": 31.9}, "structure": {"cell": {"a": 7.763, "b": 13.448, "c": 7.874, "beta": 109.2}, "sites": [["Na", "2a", 0, 0, 0], ["Na", "4g", 0, 0.3316, 0], ["Y", "2d", 0, 0.5, 0.5], ["U", "4h", 0, 0.1666, 0.5], ["Te", "4i", 0.2542, 0, 0.7406], ["Te", "8j", 0.2435, 0.3369, 0.7411]], "relaxed_in": "r²SCAN+rVV10", "starting_structure": "a calculated one from the Alexandria database"}, "ground_state": {"method": "r²SCAN+rVV10", "program": "dft", "energy_above_hull_meV_per_atom": 2, "magnetic_order": "antiferromagnetic"}, "notes_on_the_results": {"notes": ["Spin–orbit coupling takes much of r²SCAN+rVV10's gap, so this spectrum, which lacks it, may be far from the real one.", "Every transition is moved up by 0.78 eV, which makes the least direct gap 1.25 eV, as in HSE06. That is also its band gap, to within 0.02 eV.", "The transition across r²SCAN+rVV10's least direct gap is weak: its Kane energy 2|p|²/m is 0.25 eV, as a mean over polarisations. That is summed over the 2 transitions within about 0.03 eV of the lowest. The first transition at that point whose mean Kane energy is 1 eV or more lies 2.08 eV higher.", "Some polarisation reaches 1 per μm at 1.25 eV, and at 1.37 eV all of them do, a spread of 0.12 eV. The first polarisation lies at 34° from a and the last nearly perpendicular to the ab plane, 83° apart.", "Up to 8 eV, the mean ε₂, smoothed by 0.1 eV, has peaks of 4.4 at 1.7 eV, 9.1 at 3.7 eV and 10 at 6.3 eV.", "Light of 589 nm lies above the direct gap, so the index there is the real part of a complex one, which we haven't tested and which can change fast with the wavelength. The mean index doesn't rise from 656 nm to 486, where it is 2.53 and 2.47, so it has no Abbe number.", "Sunlight (AM1.5G) offers 38.2 mA/cm² above the band gap of 1.24 eV, of which a film 500 nm thick on a mirror, with no reflection at its front, absorbs 36.9. With only the radiative loss of a perfect absorber with that gap, a film's efficiency would be 31.9%. That is as uncertain as the absorption near the edge.", "The shift exceeds the gap that it corrects, so the strength of the absorption near the edge is uncertain. Where that absorption is strong, the index is uncertain too, even at long wavelengths. In a magnet one shift for all transitions is crude, and those within an ion's own shell, which colour many such crystals, are missing. With uranium, spin–orbit coupling could lower the edge by anything from almost nothing to about 1.2 eV, and no value from this spectrum is corrected for that. If p, d or f levels of uranium and Te form a band edge, spin–orbit coupling mixes them, which can brighten a weak or forbidden transition, though not one that parity forbids, and can shrink the spread between polarisations. r²SCAN+rVV10 misplaces the f levels of uranium, so the transitions from or to them are unreliable.", "The remaining notes are on the crystal's structure and ground state.", "In r²SCAN+rVV10, a gap as narrow as this crystal's is often half the real one, or less."]}, "run_times": {"this_property": ["HSE06 single point with band energies, with its SCF unconverged (24 atoms, 12 k-points, bands at 6 k-points, spin-polarised): 4.7 min on 32 vCPUs (Intel Xeon).", "HSE06 single point with band energies, 2 runs (24 atoms, 12 k-points, bands at 6 k-points, spin-polarised): 38 to 87 min each on 32 vCPUs (Intel Xeon).", "PBEsol+U single point, 2 runs (24 atoms, 4 k-points, spin-polarised): 27 s to 13 min each on 4 vCPUs (Intel Xeon).", "PBEsol+U search for the lowest filling of the orbitals (24 atoms, 4 k-points, spin-polarised, light settings): 6.5 min on 4 vCPUs (Intel Xeon).", "r²SCAN+rVV10 single point with independent-particle optics, with its SCF unconverged, 3 runs (24 atoms, 64 k-points, spin-polarised): from 17 min (192 empty bands) to 23 min (1 k-point for the optics, 90 empty bands) on 16 vCPUs (Intel Xeon), summing to 60 min.", "r²SCAN+rVV10 single point with independent-particle optics, 2 runs (24 atoms, 64 k-points, spin-polarised): 34 min (1 k-point for the optics, 90 empty bands) and 2.3 h (192 empty bands, k·p interpolation between the k-points) on 32 vCPUs (Intel Xeon).", "Together these used 179 vCPU-hours."]}}